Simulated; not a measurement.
{"formula": "La4CSe2S", "space_group": "P2/m", "property": "plasma frequency and Fermi velocity", "method": {"name": "r²SCAN+rVV10", "program": "The DFT code and BoltzTraP2 26.3.1", "known_error": "In our tests on 28 metals, its plasma frequencies missed the measured ones by 13% in the median and were mostly too high, most of all in the magnets Fe and FeSn, at 1.7 and 2.6 times the measured."}, "notes": ["BoltzTraP2 interpolated the bands from 732 irreducible k-points. The sums over the Fermi surface are at 300 K, without spin–orbit coupling. The plasma frequency is Drude's, unscreened. All electrons are taken to have one mean free path λ, which isn't calculated. Correlations that make electrons heavier are left out."], "values": {"plasma_frequency_eV": 2.82, "rms_fermi_velocity_1e5_m_per_s": 4.75, "resistivity_times_mean_free_path_1e-16_ohm_m2": 31.8, "lowest_plasma_frequency_eV": 2.57, "highest_plasma_frequency_eV": 3.13, "resistivity_times_mean_free_path_along_best_axis_1e-16_ohm_m2": 26.2, "resistivity_times_mean_free_path_along_worst_axis_1e-16_ohm_m2": 36.1}, "structure": {"cell": {"a": 7.192, "b": 4.112, "c": 7.34, "beta": 108.7}, "sites": [["La", "2m", 0.2385, 0, 0.7765], ["La", "2n", 0.2208, 0.5, 0.2148], ["C", "1a", 0, 0, 0], ["Se", "1f", 0, 0.5, 0.5], ["Se", "1g", 0.5, 0, 0.5], ["S", "1e", 0.5, 0.5, 0]], "relaxed_in": "r²SCAN+rVV10", "starting_structure": "a calculated one from the Alexandria database"}, "ground_state": {"method": "r²SCAN+rVV10", "program": "dft", "energy_above_hull_meV_per_atom": 8, "magnetic_order": "none"}, "notes_on_the_results": {"notes": ["The plasma frequency is 3.13 eV at 5° from a, 2.74 along b and 2.57 at 5° from the normal to the ab plane, with a root mean square of 2.82. On their own k-mesh, these sums have 0.35 states per eV and atom at the Fermi level.", "The resistivity times λ is 26.2 × 10⁻¹⁶ Ω m² at 8° from the normal to the bc plane, 35.1 along b and 36.1 at 8° from c, with a harmonic mean of 31.8."]}, "run_times": {"this_property": ["r²SCAN+rVV10 single point with band energies, 5 runs (8 atoms, 240 k-points): from 8 s (bands at 113 k-points) to 22 s (bands at 732 k-points) on 16 vCPUs (AMD EPYC), summing to 80 s.", "BoltzTraP2, band interpolation and Boltzmann transport, 3 runs (8 atoms, 3 bands): from 2 s (113 irreducible k-points) to 4 s (732 irreducible k-points) on 4 vCPUs, summing to 9 s.", "Together these used 22 vCPU-minutes."]}}